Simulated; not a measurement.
{"formula": "Ba2P6O17", "space_group": "P2_1", "property": "elastic stiffness", "method": {"name": "r²SCAN, from the stresses under strains of about 1% with the atoms relaxed, at 0 K", "program": "dft", "known_error": "In our tests of r²SCAN on semiconductors and insulators without moments, the bulk modulus was typically 6% from the measured one (167 crystals), and the shear modulus 4%, mostly too high (57)."}, "notes": ["The constants are the independent ones, in Voigt's notation, with x along a and y in the plane of a and b.", "The first three moduli are a polycrystal's, as Hill's means of Reuss's and Voigt's bounds, and they give the sound speeds and the Debye temperature. The hydrostatic bulk modulus is a single crystal's, in the limit of zero pressure. The minimum conductivity is Cahill's estimate of what vibrations alone would carry in the same solid fully disordered, at high temperature, and isn't the crystal's.", "An elastically stable crystal can still have unstable vibrations.", "The remaining notes are on the crystal's structure and ground state.", "The gap in r²SCAN is typically 20 to 30% too narrow, by our tests."], "caution": "The crystal's structure or ground state is in some doubt; see the notes after the results.", "values": {"bulk_modulus_GPa": 33.4, "shear_modulus_GPa": 21.7, "young_modulus_GPa": 53.5, "poisson_ratio": 0.23, "elastically_stable": true, "elastic_constants_GPa": {"C11": 83.7, "C12": 22.3, "C13": 15.3, "C22": 61.4, "C23": 7.5, "C33": 71.2, "C44": 14.1, "C55": 22.8, "C66": 19.3, "C15": -5.8, "C25": -3.1, "C35": 0.5, "C46": 0.1}, "density_g_per_cm3": 3.41, "hydrostatic_bulk_modulus_GPa": 32.7, "bulk_modulus_bounds_GPa": [32.7, 34.1], "shear_modulus_bounds_GPa": [20.8, 22.7], "universal_anisotropy_index": 0.49, "bulk_over_shear_modulus": 1.54, "young_moduli_along_x_y_z_GPa": [72.3, 55.2, 68.1], "linear_compressibilities_along_x_y_z_per_TPa": [6.75, 12.6, 11.2], "longitudinal_sound_speed_km_per_s": 4.27, "transverse_sound_speed_km_per_s": 2.52, "mean_sound_speed_km_per_s": 2.79, "debye_temperature_K": 343, "minimum_lattice_thermal_conductivity_W_per_m_K": 0.88}, "structure": {"cell": {"a": 7.388, "b": 13.424, "c": 7.46, "beta": 105.64}, "sites": [["Ba", "2a", 0.1148, 0, 0.2639], ["Ba", "2a", 0.163, 0.2163, 0.7048], ["P", "2a", 0.009, 0.7818, 0.8253], ["P", "2a", 0.0643, 0.4972, 0.2775], ["P", "2a", 0.3864, 0.6918, 0.8448], ["P", "2a", 0.3905, 0.4778, 0.8564], ["P", "2a", 0.3994, 0.7827, 0.4983], ["P", "2a", 0.4789, 0.4688, 0.2765], ["O", "2a", 0.0383, 0.3805, 0.3032], ["O", "2a", 0.0188, 0.2998, 0.9891], ["O", "2a", 0.0595, 0.5474, 0.4532], ["O", "2a", 0.0618, 0.0365, 0.8984], ["O", "2a", 0.0813, 0.1991, 0.2996], ["O", "2a", 0.2039, 0.821, 0.4327], ["O", "2a", 0.2272, 0.4104, 0.7952], ["O", "2a", 0.2374, 0.7727, 0.8556], ["O", "2a", 0.2759, 0.5082, 0.2533], ["O", "2a", 0.2939, 0.5879, 0.8676], ["O", "2a", 0.3691, 0.0316, 0.6132], ["O", "2a", 0.3971, 0.6903, 0.6374], ["O", "2a", 0.4319, 0.2077, 0.0205], ["O", "2a", 0.4638, 0.9859, 0.2433], ["O", "2a", 0.4726, 0.3598, 0.3478], ["O", "2a", 0.4964, 0.4574, 0.0725], ["O", "2a", 0.4905, 0.2532, 0.6297]], "relaxed_in": "r²SCAN", "starting_structure": "a calculated one from the Materials Project"}, "ground_state": {"method": "r²SCAN", "program": "dft", "energy_above_hull_meV_per_atom": 0, "magnetic_order": "none"}, "notes_on_the_results": {"notes": ["The remaining notes are on the crystal's structure and ground state.", "Learned potentials relaxed some other structures of this formula and put them higher, and DFT didn't calculate them, so one may still be lower."]}, "run_times": {"this_property": ["r²SCAN relaxation in a fixed cell for the elastic constants, 9 runs (50 atoms, 32 k-points): from 54 s (4 steps) to 7.1 min (9 steps) on 16 vCPUs (Intel Xeon), summing to 28 min."]}}